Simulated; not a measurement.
{"formula": "Y3Co2Ge4", "space_group": "C2/m", "property": "Bader charges", "method": {"name": "r²SCAN, with Bader's analysis of the density", "program": "our DFT code", "known_error": "In our tests on over 100 crystals, our DFT code's and VASP's mean charges of an element differed by 0.01 e in the median, and by about 0.3 e at most, in perchlorates, where our DFT code's match a calculation with all the electrons."}, "notes": ["Sites are numbered by element in the order of the structure's list, and are given only where an element's atoms differ by 0.05 e or more.", "A Bader charge is not an oxidation state: in a salt it's usually smaller, and in an alloy it also counts how the atoms share the space.", "Our own script averages the atoms' charges, and gives any maximum of the density on a bond between two like atoms of a non-metal or metalloid to those atoms.", "Electrons between the atoms, as in an electride, count as an atom's unless the density has a maximum there.", "The remaining notes are on the crystal's structure and ground state.", "r²SCAN puts the magnetic metals Cr, Fe and Co too low in energy beside many of their compounds, so one that has been made can seem unstable, most of all where that element is among its competing phases.", "r²SCAN can give a metal moments that are too large, or that the real one lacks, and can choose the wrong order."], "values": {"mean_charges_e": {"Y": 1.62, "Co": -0.39, "Ge": -1.02}, "charges_of_unlike_sites_e": {"Ge1": -0.93, "Ge2": -1.12}, "mean_basin_volumes_Å3": {"Y": 15.6, "Co": 15.0, "Ge": 23.1}}, "structure": {"cell": {"a": 10.63, "b": 4.159, "c": 8.05, "beta": 107.89}, "sites": [["Y", "2a", 0, 0, 0], ["Y", "4i", 0.3753, 0, 0.3081], ["Co", "4i", 0.3111, 0, 0.6339], ["Ge", "4i", 0.098, 0, 0.4007], ["Ge", "4i", 0.29, 0, 0.9206]], "relaxed_in": "r²SCAN", "starting_structure": "a calculated one from the Materials Project"}, "ground_state": {"method": "r²SCAN", "program": "our DFT code", "energy_above_hull_meV_per_atom": 19, "magnetic_order": "antiferromagnetic"}, "run_times": {"this_property": ["Our DFT code, r²SCAN single point with Bader charges (18 atoms, 288 k-points, spin-polarised): 3.3 min on 16 vCPUs (AMD EPYC)."]}}